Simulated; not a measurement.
{"formula": "Na2MnCl6", "space_group": "R-3", "property": "Bader charges", "method": {"name": "r²SCAN+U+rVV10 (U = 1.7 eV on Mn), with Bader's analysis of the density", "program": "our DFT code", "known_error": "In our tests on over 100 crystals, our DFT code's and VASP's mean charges of an element differed by 0.01 e in the median, and by about 0.3 e at most, in perchlorates, where our DFT code's match a calculation with all the electrons."}, "notes": ["A Bader charge is not an oxidation state: in a salt it's usually smaller, and in an alloy it also counts how the atoms share the space.", "Our own script averages the atoms' charges, and gives any maximum of the density on a bond between two like atoms of a non-metal or metalloid to those atoms.", "The remaining notes are on the crystal's structure and ground state.", "In our tests on five chlorides and bromides, the gap in r²SCAN with a U was up to 1.5 eV too narrow.", "r²SCAN+U+rVV10 can choose the wrong magnetic order, or give one to a crystal that really has none."], "structure": {"cell": {"a": 6.613, "c": 16.183}, "sites": [["Na", "6c", 0, 0, 0.299], ["Mn", "3a", 0, 0, 0], ["Cl", "18f", 0.0541, 0.307, 0.0818]], "relaxed_in": "r²SCAN+U+rVV10 (U = 1.7 eV on Mn)", "starting_structure": "a calculated one, made by putting other elements into a structure from the Materials Project or the Crystallography Open Database and relaxing it with the learned potential PET-OMat"}, "values": {"mean_charges_e": {"Na": 0.89, "Mn": 1.66, "Cl": -0.57}, "mean_basin_volumes_Å3": {"Na": 9.6, "Mn": 8.4, "Cl": 29.4}}, "ground_state": {"method": "r²SCAN+U+rVV10", "program": "our DFT code", "energy_above_hull_meV_per_atom": 14, "magnetic_order": "ferromagnetic"}, "notes_on_the_results": {"notes": ["The remaining notes are on the crystal's structure and ground state.", "The crystal lies 14 meV per atom above another structure of this formula, one from Alexandria in space group P2_1/c."]}, "run_times": {"this_property": ["Our DFT code, r²SCAN+U+rVV10 single point with Bader charges (9 atoms, 256 k-points, spin-polarised): 15 s on 16 vCPUs (Intel Xeon)."]}}